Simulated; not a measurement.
{"formula": "GeO2", "space_group": "Cc", "property": "effective masses", "method": {"name": "r²SCAN without spin–orbit coupling or phonons, as the bare bands' conductivity masses, averaged over each edge's carriers at 300 K", "program": "The DFT code and BoltzTraP2 26.3.1", "known_error": "We have no test on bands as narrow as its holes', whose masses depend strongly on the functional, and whose real carriers often hop as small polarons, while in our tests the electrons' masses of 12 semiconductors were 8% off HSE06's."}, "notes": ["A carrier's mass is the harmonic mean over directions.", "The distance to the next band is the least at one k-point, among the states within 0.1 eV of the edge.", "Values are capped at 50 mₑ. A heavier mass is only rough, and the interpolation's noise can make it far too light.", "Coordinates of k are in the reciprocal axes of the conventional cell.", "The remaining notes are on the crystal's structure and ground state.", "The gap in r²SCAN is typically 20 to 30% too narrow, by our tests."], "caution": "Some of these results are doubtful; see the notes after them.", "values": {"electron_mass_mₑ": 0.49, "electron_masses_by_direction_mₑ": {"at 14° from [10−1]": 0.47, "at 14° from [101]": 0.49, "along b": 0.51}, "electron_density_of_states_mass_mₑ": 0.48, "effective_density_of_conduction_states_at_300_K_per_cm3": 8.4e+18, "conduction_bottom_at": "Γ", "distance_to_the_next_conduction_band_eV": 1.72, "hole_mass_mₑ": 5.5, "hole_masses_by_direction_mₑ": {"along c": 1.9, "along b": "over 50", "normal to the bc plane": "over 50"}, "hole_density_of_states_mass_mₑ": 18, "effective_density_of_valence_states_at_300_K_per_cm3": 2e+21, "valence_top_at": "near k = (0.44, 0.08, 0.03)", "distance_to_the_next_valence_band_eV": 0.09}, "structure": {"cell": {"a": 5.12, "b": 8.881, "c": 8.526, "beta": 91.7}, "sites": [["Ge", "4a", 0, 0.1197, 0], ["Ge", "4a", 0.0051, 0.2192, 0.627], ["O", "4a", 0.3322, 0.1265, 0.0503], ["O", "4a", 0.3347, 0.2683, 0.6339], ["O", "4a", 0.404, 0.3148, 0.3158], ["O", "4a", 0.4158, 0.43, 0.0037]], "relaxed_in": "r²SCAN", "starting_structure": "a calculated one from the Alexandria database"}, "ground_state": {"method": "r²SCAN", "program": "dft", "energy_above_hull_meV_per_atom": 90, "magnetic_order": "none"}, "notes_on_the_results": {"notes": ["Holes, whose edge lies at a point near k = (0.44, 0.08, 0.03): 1.86 mₑ along c, 130 along b and 240 normal to the bc plane, with a harmonic mean of 5.46. Their density-of-states mass, with all bands and valleys, is 18.3 mₑ. At the edge's own wavevector, the next band lies 0.19 eV lower. Among the states within 0.1 eV of the edge, that vertical distance falls to about 0.09 eV.", "HSE06 puts the valence top near k = (0, 0.49, 0), so the holes' masses may differ from these.", "The remaining notes are on the crystal's structure and ground state.", "The crystal lies 90 meV per atom above another structure of this formula, one from the Materials Project in space group P4_2/mnm."]}, "run_times": {"this_property": ["r²SCAN single point with band energies, 5 runs (12 atoms, 48 k-points): from 8 s (bands at 118 k-points) to 34 s (bands at 302 k-points) on 16 vCPUs, summing to 93 s.", "r²SCAN single point with band energies (12 atoms, 48 k-points, bands at 1 k-point): 14 s on 4 vCPUs (AMD EPYC).", "BoltzTraP2, band interpolation and Boltzmann transport (12 atoms, 6 bands, 473 irreducible k-points): 9 s on 4 vCPUs (Intel Xeon).", "Together these used 26 vCPU-minutes."]}}